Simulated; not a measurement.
{"formula": "Ho4CoCd", "space_group": "F-43m", "property": "electric field gradients and quadrupole couplings", "method": {"name": "r²SCAN", "program": "our DFT code", "known_error": "In our tests on 74 crystals, 83 quadrupole couplings of various elements lay typically 10% from the measured ones, and within 25% four times in five, though small ones can be far off."}, "notes": ["The gradients are for atoms at rest. Vzz is the tensor's principal value of largest size. A coupling is the size of eQVzz/h, for the isotope's tabulated quadrupole moment Q (Stone, IAEA, INDC(NDS)-0833, 2021). A site's number counts its element's sites in the structure's order.", "In our tests on five metals of lanthanides with 4f in the core, each relaxed in both codes, our DFT code's and VASP's gradients at atoms other than the lanthanide and Pt differed by up to a quarter, and small ones and their asymmetries by more.", "Any hyperfine field from the 4f moments of Ho is left out.", "The remaining notes are on the crystal's structure and ground state.", "Ho is calculated as trivalent, with its 4f electrons held in the core, so their moment and levels are left out. Its PAW file is pslibrary's, regenerated with an added f projector that was set by agreement with VASP."], "caution": "Some of these results are doubtful; see the notes after them.", "values": {"sites": {"Ho1": {"Vzz_1e21_V_per_m2": null}, "Ho2": {"Vzz_1e21_V_per_m2": null}, "Ho3": {"Vzz_1e21_V_per_m2": null}, "Co": {"Vzz_1e21_V_per_m2": 6.07, "asymmetry": 0.0, "Vzz_axis": "along ⟨111⟩", "isotope": "59Co", "quadrupole_coupling_size_MHz": 61.7, "highest_NQR_line_MHz": 13.2}, "Cd": {"Vzz_1e21_V_per_m2": 0.42, "asymmetry": 0.0}}}, "structure": {"cell": {"a": 13.267}, "sites": [["Ho", "16e", 0.0963, 0.0963, 0.0963], ["Ho", "24f", 0.311, 0, 0], ["Ho", "24g", 0.5615, 0.25, 0.25], ["Co", "16e", 0.8905, 0.8905, 0.8905], ["Cd", "16e", 0.3299, 0.3299, 0.3299]], "relaxed_in": "r²SCAN", "starting_structure": "a calculated one from the Materials Project"}, "ground_state": {"method": "r²SCAN", "program": "our DFT code", "energy_above_hull_meV_per_atom": 0, "magnetic_order_without_4f_moments": "none"}, "notes_on_the_results": {"notes": ["In 10²¹ V/m², Vzz comes out as −6.93 (asymmetry 0.00) at Ho1, +0.89 (asymmetry 0.37) at Ho2 and −6.83 (asymmetry 0.27) at Ho3. That isn't given as a value, since the 4f electrons are frozen as a round shell, which leaves out their own gradient.", "Among the atoms of Co, Vzz lies along 4 different directions.", "By Löwdin's projections, Co's d orbitals hold 8.01 electrons, and dxy + dx²−y² − (dxz + dyz)/2 − dz² is −0.01, with z along the axis of Vzz. These counts move charge from anions to cations, so they compare only between sites with like neighbours, and to about 0.03 electron. A positive imbalance makes Vzz more positive, but uneven p orbitals, which aren't counted, often outweigh it.", "At Cd, a coarser mesh of k-points may change the gradient by up to a quarter, or by 0.04 × 10²¹ V/m² where it is small."]}, "run_times": {"this_property": ["Our DFT code, r²SCAN single point with electric field gradients, 2 runs (24 atoms): 35 s (6×6×6 k-mesh) and 40 s (7×7×7 k-mesh) on 16 vCPUs (AMD EPYC).", "Our DFT code, r²SCAN single point (24 atoms, 6×6×6 k-mesh): 45 s on 16 vCPUs (AMD EPYC).", "Together these used 32 vCPU-minutes."]}}